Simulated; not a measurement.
{"formula": "YTa7O19", "space_group": "P-6c2", "property": "relaxed structure and formation energy", "method": {"name": "r²SCAN", "program": "dft", "known_error": "On oxides and halides in our tests, it missed measured formation enthalpies by 0.07 eV per atom and volumes by 1% on average. Its competing phases and elements may have used any of our builds. Put on one zero, their energies agreed within 0.13 meV per atom in nine of ten, but about one magnetic run in fifty ended in another state."}, "notes": ["A learned potential took the relaxation's first steps, and DFT finished it. No distortion of lower symmetry was looked for, except any that an order of spins or orbitals brings, so the crystal may be unstable against one.", "The values with spin–orbit coupling rest on a further run, with no atom moved. All the others leave it out.", "The hull is built from a list of measured and predicted phases of these elements, in the same method. Most of those were relaxed by a learned potential and then loosely by DFT, which in a few left the potential's cell as it was.", "In our tests the cohesive energies of 22 transition metals missed by 0.4 eV per atom on average, and a compound carries its elements' errors in proportion.", "A label such as Ta1 counts that element's sites, in the structure's order.", "The formation energy is relative to hcp Y (ferromagnetic in r²SCAN, unlike the real metal; the moments lower that metal by about 40 meV per Y atom), bcc Ta and O₂ molecules.", "Our list of phases has no other structure of this formula, so none was compared.", "The relaxed crystal is itself among the listed phases, one from the Materials Project.", "In a wide-gap oxide of Ti, V, Nb, Ta, Mo or W, the gap in r²SCAN is typically 0 to 15% below the measured edge of absorption, by our tests.", "With spin–orbit coupling a gap in r²SCAN is usually too narrow, so it needn't be nearer the real one than the gap without."], "caution": "Some of these results are doubtful; see the notes after them.", "structure": {"cell": {"a": 6.211, "c": 19.904}, "sites": [["Y", "2a", 0, 0, 0], ["Ta", "2c", "1/3", "2/3", 0], ["Ta", "12l", 0.0268, 0.3334, 0.1557], ["O", "4g", 0, 0, 0.1312], ["O", "4h", "1/3", "2/3", 0.1663], ["O", "6k", 0.0447, 0.2899, 0.25], ["O", "12l", 0.0965, 0.378, 0.0559], ["O", "12l", 0.4205, 0.087, 0.6533]], "relaxed_in": "r²SCAN", "before_relaxation": {"source": "a calculated one from the Materials Project", "space_group": "P-6c2", "cell": {"a": 6.266, "c": 20.114}, "sites": [["Y", "2a", 0, 0, 0], ["Ta", "2c", "1/3", "2/3", 0], ["Ta", "12l", 0.0271, 0.3335, 0.1554], ["O", "4g", 0, 0, 0.131], ["O", "4h", "1/3", "2/3", 0.1665], ["O", "6k", 0.0401, 0.2908, 0.25], ["O", "12l", 0.0948, 0.3784, 0.0557], ["O", "12l", 0.4195, 0.0861, 0.6533]]}}, "values": {"formation_energy_eV_per_atom": -3.201, "energy_above_hull_meV_per_atom": 0, "cohesive_energy_eV_per_atom": 7.41, "band_gap_eV": 3.8, "gap_is_direct": true, "least_direct_gap_eV": 3.8, "density_g_per_cm3": 8.29, "volume_Å3_per_atom": 12.31, "magnetic_order": "none", "formation_energy_with_spin_orbit_eV_per_atom": -3.196, "band_gap_with_spin_orbit_eV": 3.62, "least_direct_gap_with_spin_orbit_eV": 3.69, "dimensions_of_bonding": 3, "is_polar": false, "nearest_neighbours_Å": {"Ta–O": 1.91, "Y–O": 2.39}, "neighbours": {"Y": "8 O (6 at 2.39 and 2 at 2.61 Å)", "Ta1": "6 O at 1.99 Å [TaO₆ octahedron, angles 78 to 101°]", "Ta2": "7 O (6 at 1.91 to 2.05 and 1 at 2.45 Å) [TaO₇ pentagonal bipyramid]", "O1": "3 Ta at 2.05 Å and 1 Y at 2.61 Å", "O2": "3 Ta at 2.00 Å", "O3": "2 Ta at 1.91 Å (159° apart)", "O4": "2 Ta at 1.99 and 2.02 Å (133° apart) and 1 Y at 2.39 Å", "O5": "3 Ta (2 at 1.98 and 1 at 2.45 Å, the nearest two 156° apart)"}, "shortest_distances_of_other_pairs_Å": {"Ta–Ta": 3.45, "Y–Ta": 3.59}, "lowest_mixture_of_other_formulas": [{"formula": "Ta2O5", "space_group": "C2/c", "share_of_atoms": 0.518, "formation_energy_eV_per_atom": -3.09, "structure_is_by_analogy": true}, {"formula": "YTa3O9", "space_group": "P2_1/m", "share_of_atoms": 0.481, "formation_energy_eV_per_atom": -3.311, "structure_is_from": "the Materials Project"}], "energy_above_that_mixture_meV_per_atom": -4}, "notes_on_the_results": {"notes": ["Through its 8 O, Y shares edges with 9 Ta. Through its 6 O, Ta1 shares edges with 3 Y, and corners with 6 Ta (Ta–O–Ta 133°). Through its 7 O, Ta2 shares edges with 1 Y and 4 Ta, and corners with 4 Ta.", "No moments survive from a start with parallel spins.", "The band gap is direct, at K.", "Its band edges weren't searched for again with spin–orbit coupling, so its gap with that may be too wide."]}, "run_times": {"relaxation_and_ground_state": ["The learned potential PET-MAD, first guess at the structure, which DFT may not use (54 atoms): 15 s on 4 vCPUs (AMD EPYC).", "r²SCAN single point, 2 runs (54 atoms): 27 s (32 k-points, spin-polarised) and 28 s (72 k-points) on 16 vCPUs (AMD EPYC).", "r²SCAN single point (54 atoms, 16 k-points): 22 s on 4 vCPUs (AMD EPYC).", "r²SCAN relaxation (54 atoms, 32 k-points, 5 steps): 27 s on 16 vCPUs (AMD EPYC).", "r²SCAN single point with band energies, 2 runs (54 atoms, 32 k-points): 33 s (bands at 20 k-points) and 49 s (bands at 41 k-points) on 16 vCPUs (AMD EPYC).", "r²SCAN+SOC single point with band energies (54 atoms, 16 k-points, bands at 9 k-points): 77 s on 16 vCPUs (AMD EPYC).", "Together these used 67 vCPU-minutes."]}}